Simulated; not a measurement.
{"formula": "K2ThRe2N6", "space_group": "C2/m", "property": "refractive index and optical absorption", "method": {"name": "r²SCAN by independent particles, moved to HSE06's gap, without excitons, local fields, phonons or spin–orbit coupling", "program": "dft", "known_error": "In our tests on 54 crystals with direct gaps over 1.2 eV, it missed the refractive index measured below the gap by 3% on average, while Abbe numbers were about a quarter too high, and absorption near the edge was often only half the measured."}, "notes": ["If p, d or f levels of Re form a band edge, spin–orbit coupling mixes them, which can brighten a weak or forbidden transition, though not one that parity forbids, and can shrink the spread between polarisations.", "The onsets share the error of HSE06's gap. In our tests on 150 semiconductors to which it gave 1 to 4 eV, HSE06 missed the measured gap by 0.3 eV on average, and was up to about 1 eV too narrow in ionic ones.", "Coordinates of k are in the reciprocal axes of the conventional cell.", "The remaining notes are on the crystal's structure and ground state.", "The gap in r²SCAN is typically 20 to 30% too narrow, by our tests."], "caution": "Some of these results are doubtful; see the notes after them.", "values": {"refractive_index_at_long_wavelengths": 2.34, "electronic_permittivity": 5.49, "refractive_index_at_589_nm": 2.5, "refractive_index_at_589_nm_by_polarisation": {"nearly perpendicular to the ab plane": 2.19, "at 9° from a": 2.62, "along b": 2.67}, "birefringence_at_long_wavelengths": 0.385, "birefringence_at_589_nm": 0.474, "abbe_number": null, "onset_of_direct_absorption_at_1_per_μm_eV": 2.84, "onset_above_band_gap_eV": 0.57, "onset_of_direct_absorption_at_10_per_μm_eV": 3.28, "direct_absorption_at_589_nm_per_μm": 0, "efficiency_of_an_ideal_solar_cell_0.5_μm_thick_by_direct_absorption_percent": 6.4}, "structure": {"cell": {"a": 10.8, "b": 6.239, "c": 7.373, "beta": 122.57}, "sites": [["K", "4i", 0.2064, 0, 0.6778], ["Th", "2a", 0, 0, 0], ["Re", "4i", 0.4564, 0, 0.2917], ["N", "4i", 0.2631, 0, 0.1524], ["N", "8j", 0.0336, 0.2615, 0.2626]], "relaxed_in": "r²SCAN", "starting_structure": "a calculated one from the Alexandria database"}, "ground_state": {"method": "r²SCAN", "program": "dft", "energy_above_hull_meV_per_atom": 44, "magnetic_order": "none"}, "notes_on_the_results": {"notes": ["Every transition is moved up by 0.77 eV, which makes the least direct gap 2.59 eV, as in HSE06. The band gap in HSE06 is 2.27 eV, and without phonons nothing is absorbed between the two.", "The transition across r²SCAN's least direct gap, at the zone-boundary point k = (0.5, 0.5, 0), is weak: its Kane energy 2|p|²/m is 0.08 eV, as a mean over polarisations. The first transition at that point whose mean Kane energy is 1 eV or more lies 1.25 eV higher.", "Some polarisation reaches 1 per μm at 2.64 eV, and at 3.09 eV all of them do, a spread of 0.46 eV. The first polarisation lies at 25° from a and the last at 55° from c, 88° apart.", "Up to 10 eV, the mean ε₂, smoothed by 0.1 eV, has peaks of 8.6 at 6.0 eV and 4.5 at 8.1 eV.", "The mean index rises by 0.1622 from 656 to 486 nm, for an Abbe number of 9.3, which doesn't count, since the crystal absorbs at or near those wavelengths.", "Sunlight (AM1.5G) offers 9.5 mA/cm² above the band gap of 2.27 eV, of which a film 500 nm thick on a mirror, with no reflection at its front, absorbs 3.6 by direct transitions. With only the radiative loss of a perfect absorber with that gap, a film's efficiency would be 6.4%. With so indirect a gap a real film also absorbs with a phonon's help, as silicon does, and could be far more efficient.", "Spin–orbit coupling, which is left out, narrows the least direct gap by 0.08 eV, and may move the onsets by as much."]}, "run_times": {"this_property": ["HSE06 single point with band energies (11 atoms, 45 k-points, bands at 6 k-points): 21 s on 16 vCPUs (Intel Xeon).", "r²SCAN single point with independent-particle optics (11 atoms, 84 k-points, 109 bands, k·p interpolation between the k-points): 71 s on 4 vCPUs (Intel Xeon).", "r²SCAN single point with independent-particle optics (11 atoms, 84 k-points, 1 k-point for the optics, 40 empty bands): 23 s on 4 vCPUs (Intel Xeon).", "Together these used 12 vCPU-minutes."]}}